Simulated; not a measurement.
{"formula": "BaSb2", "space_group": "P2_1/m", "property": "Mössbauer parameters", "of": {"nucleus": "121Sb"}, "method": {"name": "r²SCAN+rVV10", "program": "dft", "known_error": "In our tests its isomer shifts missed 16 measured ones by 0.5 mm/s on average, and its quadrupole couplings missed 83 measured ones of various elements, three of them Sb's, by 10% in the median."}, "notes": ["The parameters are for atoms at rest. The coupling is eQVzz, for a tabulated quadrupole moment Q of −543 mb (Stone, IAEA, INDC(NDS)-0833, 2021). A site's number counts its element's sites in the structure's order.", "The isomer shift is against InSb, from the density at the nucleus by a straight line that is fitted to measured shifts. In our tests that line put InSb itself at +0.47 mm/s, and not at zero. How well it ranks similar crystals hasn't been tested.", "Spin–orbit coupling is left out, which can move the gradients at and beside Sb. In our tests it moved some heavy elements' by next to nothing, and Bi's in Bi₂Se₃ by over half."], "caution": "The crystal's structure or ground state is in some doubt; see the notes after the results.", "structure": {"cell": {"a": 5.194, "b": 4.388, "c": 9.47, "beta": 101.14}, "sites": [["Ba", "2e", 0.0859, 0.25, 0.2151], ["Sb", "2e", 0.4536, 0.25, 0.8965], ["Sb", "2e", 0.6704, 0.25, 0.4782]], "relaxed_in": "r²SCAN+rVV10", "starting_structure": "a calculated one from the Materials Project"}, "values": {"sites": {"Sb1": {"isomer_shift_mm_per_s": -1.0, "quadrupole_coupling_mm_per_s": 19.94, "Vzz_1e21_V_per_m2": -45.5, "asymmetry": 0.14, "Vzz_axis": "along a"}, "Sb2": {"isomer_shift_mm_per_s": -1.06, "quadrupole_coupling_mm_per_s": 18.12, "Vzz_1e21_V_per_m2": -41.3, "asymmetry": 0.41, "Vzz_axis": "at 90° to its shortest bond (to Sb)"}}, "mean_isomer_shift_mm_per_s": -1.03}, "ground_state": {"method": "r²SCAN+rVV10", "program": "dft", "energy_above_hull_meV_per_atom": 0, "magnetic_order": "none"}, "notes_on_the_results": {"notes": ["By Löwdin's projections, Sb1's valence shell holds 1.63 s and 3.43 p electrons, of which the p orbital along the axis of Vzz holds 1.45 electrons, and the two across it 0.99 each on average; Sb2's valence shell holds 1.66 s and 3.40 p electrons, of which the p orbital along the axis of Vzz holds 1.42 electrons, and the two across it 0.99 each on average. These counts move charge from anions to cations, so they compare only between sites with like neighbours, and to about 0.03 electron. They can explain a change of tens of percent in a gradient, but no smaller one. In a few test crystals an s electron was worth about −19 mm/s of shift, and a p electron +1.", "The remaining notes are on the crystal's structure and ground state.", "The ground state's bands, in r²SCAN+rVV10, touch or overlap only slightly, and that functional can close a real gap."]}, "run_times": {"this_property": ["r²SCAN+rVV10 single point with electric field gradients, 2 runs (6 atoms): 7 s (960 k-points) and 21 s (1,820 k-points) on 16 vCPUs (AMD EPYC).", "r²SCAN+rVV10 single point (6 atoms, 432 k-points): 6 s on 16 vCPUs (AMD EPYC).", "Together these used 9.1 vCPU-minutes."]}}